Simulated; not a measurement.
{"formula": "SrTi3(BO3)4", "space_group": "C2", "property": "infrared spectrum", "method": {"name": "r²SCAN+U (U = 1.4 eV on Ti), from the harmonic vibrations at Γ and the Born charges, with those charges from Berry phases, and with the electronic permittivity in HSE06", "program": "dft", "known_error": "In our tests of r²SCAN on 200 measured infrared and Raman lines of 41 crystals, half of the frequencies were within 1.6% and nine in ten within 7%, soft ones worst, but no intensity was compared with a measurement; none of those tests was on a magnet."}, "notes": ["In our tests HSE06's electronic permittivity was 5% below the measured one in MnO, and 7 to 25% below PBEsol+U's in four oxides.", "By symmetry, the optical modes are 26A + 31B, seen in both Raman and infrared spectra.", "Only a few kinds of bond are examined in naming a mode's motion, so it may also stretch others.", "The lines are at their harmonic, transverse frequencies. Stability away from Γ wasn't calculated. Intensities are areas, averaged over directions and for a mole of the formula as it's written. A relative one has the largest as 100. Brackets give the direction of the field that is absorbed. Only the main shares of the kinetic energy are given.", "The remaining notes are on the crystal's structure and ground state.", "r²SCAN+U can choose the wrong magnetic order, or give one to a crystal that really has none.", "A U can give moments to a compound with one d electron that really has none, as it does the metal SrVO₃, and VO₂, whose ions really pair.", "With a U, an order of the d orbitals can distort a crystal far more than it really does."], "caution": "Some of these results are doubtful; see the notes after them.", "structure": {"cell": {"a": 7.695, "b": 9.563, "c": 6.2, "beta": 112.9}, "sites": [["Sr", "2a", 0, 0, 0], ["Ti", "2a", 0, 0.438, 0], ["Ti", "4c", 0.226, 0.7671, 0.5553], ["B", "2b", 0, 0.0463, 0.5], ["B", "2b", 0, 0.4902, 0.5], ["B", "4c", 0.2194, 0.7152, 0.0607], ["O", "2b", 0, 0.6319, 0.5], ["O", "2b", 0, 0.9011, 0.5], ["O", "4c", 0.0602, 0.4176, 0.3464], ["O", "4c", 0.096, 0.1143, 0.3881], ["O", "4c", 0.1761, 0.7917, 0.2141], ["O", "4c", 0.1886, 0.5717, 0.0341], ["O", "4c", 0.1962, 0.2786, 0.0763]], "relaxed_in": "r²SCAN+U (U = 1.4 eV on Ti)", "starting_structure": "a calculated one from the Alexandria database"}, "values": {"infrared_active_lines": 57, "strongest_line_cm-1": 1328, "its_intensity_km_per_mol": 3613, "total_intensity_km_per_mol": 27125, "highest_polar_longitudinal_frequency_cm-1": 1460, "lines": [{"frequency_cm-1": 74, "symmetry": "B (⊥ b)", "relative_intensity": 1, "raman_active": true, "kinetic_energy": "Sr 46%, O 37%"}, {"frequency_cm-1": 90, "symmetry": "B (⊥ b)", "relative_intensity": 0, "raman_active": true, "kinetic_energy": "Sr 52%, O 27%, Ti 17%"}, {"frequency_cm-1": 105, "symmetry": "A (∥ b)", "relative_intensity": 3, "raman_active": true, "kinetic_energy": "Sr 59%, O 25%"}, {"frequency_cm-1": 136, "symmetry": "B (⊥ b)", "relative_intensity": 0, "raman_active": true, "kinetic_energy": "O 50%, Ti 38%"}, {"frequency_cm-1": 159, "symmetry": "A (∥ b)", "relative_intensity": 0, "raman_active": true, "kinetic_energy": "O 47%, Ti 40%"}, {"frequency_cm-1": 160, "symmetry": "B (⊥ b)", "relative_intensity": 6, "raman_active": true, "kinetic_energy": "O 56%, Ti 34%"}, {"frequency_cm-1": 169, "symmetry": "A (∥ b)", "relative_intensity": 0, "raman_active": true, "kinetic_energy": "O 46%, Ti 42%"}, {"frequency_cm-1": 188, "symmetry": "B (⊥ b)", "relative_intensity": 9, "raman_active": true, "kinetic_energy": "Ti 47%, O 44%"}, {"frequency_cm-1": 194, "symmetry": "A (∥ b)", "relative_intensity": 0, "raman_active": true, "kinetic_energy": "O 78%"}, {"frequency_cm-1": 194, "symmetry": "B (⊥ b)", "relative_intensity": 2, "raman_active": true, "kinetic_energy": "O 74%", "motion": "turns BO₃ groups"}, {"frequency_cm-1": 202, "symmetry": "B (⊥ b)", "relative_intensity": 1, "raman_active": true, "kinetic_energy": "O 69%, Ti 19%", "motion": "turns BO₃ groups"}, {"frequency_cm-1": 218, "symmetry": "B (⊥ b)", "relative_intensity": 5, "raman_active": true, "kinetic_energy": "O 74%, Ti 16%"}, {"frequency_cm-1": 230, "symmetry": "B (⊥ b)", "relative_intensity": 6, "raman_active": true, "kinetic_energy": "O 52%, Ti 37%"}, {"frequency_cm-1": 237, "symmetry": "A (∥ b)", "relative_intensity": 0, "raman_active": true, "kinetic_energy": "O 70%, Ti 16%", "motion": "turns BO₃ groups"}, {"frequency_cm-1": 250, "symmetry": "B (⊥ b)", "relative_intensity": 14, "raman_active": true, "kinetic_energy": "O 66%, Ti 17%"}, {"frequency_cm-1": 251, "symmetry": "A (∥ b)", "relative_intensity": 1, "raman_active": true, "kinetic_energy": "O 69%, Ti 22%"}, {"frequency_cm-1": 270, "symmetry": "B (⊥ b)", "relative_intensity": 8, "raman_active": true, "kinetic_energy": "O 71%, Ti 16%"}, {"frequency_cm-1": 279, "symmetry": "A (∥ b)", "relative_intensity": 3, "raman_active": true, "kinetic_energy": "Ti 51%, O 41%"}, {"frequency_cm-1": 280, "symmetry": "B (⊥ b)", "relative_intensity": 9, "raman_active": true, "kinetic_energy": "O 62%, Ti 20%"}, {"frequency_cm-1": 297, "symmetry": "A (∥ b)", "relative_intensity": 4, "raman_active": true, "kinetic_energy": "O 63%, Ti 36%"}, {"frequency_cm-1": 312, "symmetry": "B (⊥ b)", "relative_intensity": 8, "raman_active": true, "kinetic_energy": "O 83%", "motion": "turns BO₃ groups"}, {"frequency_cm-1": 316, "symmetry": "A (∥ b)", "relative_intensity": 13, "raman_active": true, "kinetic_energy": "O 78%, Ti 16%"}, {"frequency_cm-1": 331, "symmetry": "B (⊥ b)", "relative_intensity": 0, "raman_active": true, "kinetic_energy": "O 91%", "motion": "turns BO₃ groups"}, {"frequency_cm-1": 352, "symmetry": "B (⊥ b)", "relative_intensity": 10, "raman_active": true, "kinetic_energy": "O 79%", "motion": "stretches Ti–O"}, {"frequency_cm-1": 359, "symmetry": "A (∥ b)", "relative_intensity": 0, "raman_active": true, "kinetic_energy": "O 91%", "motion": "turns BO₃ groups"}, {"frequency_cm-1": 372, "symmetry": "B (⊥ b)", "relative_intensity": 19, "raman_active": true, "kinetic_energy": "O 70%, Ti 23%", "motion": "stretches Ti–O"}, {"frequency_cm-1": 375, "symmetry": "A (∥ b)", "relative_intensity": 9, "raman_active": true, "kinetic_energy": "O 65%, Ti 24%", "motion": "stretches Ti–O"}, {"frequency_cm-1": 390, "symmetry": "B (⊥ b)", "relative_intensity": 21, "raman_active": true, "kinetic_energy": "O 63%, Ti 27%", "motion": "stretches Ti–O"}, {"frequency_cm-1": 410, "symmetry": "A (∥ b)", "relative_intensity": 56, "raman_active": true, "kinetic_energy": "O 65%, Ti 33%", "motion": "stretches Ti–O"}, {"frequency_cm-1": 415, "symmetry": "B (⊥ b)", "relative_intensity": 17, "raman_active": true, "kinetic_energy": "O 71%, Ti 25%", "motion": "stretches Ti–O"}, {"frequency_cm-1": 427, "symmetry": "A (∥ b)", "relative_intensity": 9, "raman_active": true, "kinetic_energy": "O 75%, Ti 21%", "motion": "stretches Ti–O"}, {"frequency_cm-1": 429, "symmetry": "B (⊥ b)", "relative_intensity": 28, "raman_active": true, "kinetic_energy": "O 63%, Ti 35%", "motion": "stretches Ti–O"}, {"frequency_cm-1": 474, "symmetry": "A (∥ b)", "relative_intensity": 1, "raman_active": true, "kinetic_energy": "O 74%, Ti 23%", "motion": "stretches Ti–O"}, {"frequency_cm-1": 565, "symmetry": "B (⊥ b)", "relative_intensity": 0, "raman_active": true, "kinetic_energy": "O 84%", "motion": "bends BO₃ groups"}, {"frequency_cm-1": 577, "symmetry": "A (∥ b)", "relative_intensity": 0, "raman_active": true, "kinetic_energy": "O 85%", "motion": "bends BO₃ groups"}, {"frequency_cm-1": 603, "symmetry": "A (∥ b)", "relative_intensity": 0, "raman_active": true, "kinetic_energy": "O 88%", "motion": "bends BO₃ groups"}, {"frequency_cm-1": 614, "symmetry": "A (∥ b)", "relative_intensity": 0, "raman_active": true, "kinetic_energy": "O 88%", "motion": "bends BO₃ groups"}, {"frequency_cm-1": 616, "symmetry": "B (⊥ b)", "relative_intensity": 0, "raman_active": true, "kinetic_energy": "O 86%", "motion": "bends BO₃ groups"}, {"frequency_cm-1": 649, "symmetry": "B (⊥ b)", "relative_intensity": 0, "raman_active": true, "kinetic_energy": "O 78%, B 18%", "motion": "bends BO₃ groups"}, {"frequency_cm-1": 669, "symmetry": "A (∥ b)", "relative_intensity": 0, "raman_active": true, "kinetic_energy": "O 74%, B 23%", "motion": "bends BO₃ groups"}, {"frequency_cm-1": 670, "symmetry": "B (⊥ b)", "relative_intensity": 2, "raman_active": true, "kinetic_energy": "O 77%, B 21%", "motion": "bends BO₃ groups"}, {"frequency_cm-1": 675, "symmetry": "B (⊥ b)", "relative_intensity": 34, "raman_active": true, "kinetic_energy": "B 72%, O 28%", "motion": "bends BO₃ groups"}, {"frequency_cm-1": 724, "symmetry": "A (∥ b)", "relative_intensity": 0, "raman_active": true, "kinetic_energy": "B 58%, O 41%", "motion": "bends BO₃ groups"}, {"frequency_cm-1": 726, "symmetry": "B (⊥ b)", "relative_intensity": 9, "raman_active": true, "kinetic_energy": "B 71%, O 29%", "motion": "bends BO₃ groups"}, {"frequency_cm-1": 733, "symmetry": "B (⊥ b)", "relative_intensity": 0, "raman_active": true, "kinetic_energy": "B 62%, O 37%", "motion": "bends BO₃ groups"}, {"frequency_cm-1": 944, "symmetry": "A (∥ b)", "relative_intensity": 1, "raman_active": true, "kinetic_energy": "O 98%", "motion": "stretches B–O symmetrically"}, {"frequency_cm-1": 967, "symmetry": "B (⊥ b)", "relative_intensity": 3, "raman_active": true, "kinetic_energy": "O 97%", "motion": "stretches B–O symmetrically"}, {"frequency_cm-1": 981, "symmetry": "A (∥ b)", "relative_intensity": 4, "raman_active": true, "kinetic_energy": "O 98%", "motion": "stretches B–O symmetrically"}, {"frequency_cm-1": 1010, "symmetry": "A (∥ b)", "relative_intensity": 4, "raman_active": true, "kinetic_energy": "O 97%", "motion": "stretches B–O symmetrically"}, {"frequency_cm-1": 1124, "symmetry": "B (⊥ b)", "relative_intensity": 98, "raman_active": true, "kinetic_energy": "B 77%, O 21%", "motion": "stretches B–O antisymmetrically"}, {"frequency_cm-1": 1138, "symmetry": "A (∥ b)", "relative_intensity": 75, "raman_active": true, "kinetic_energy": "B 74%, O 24%", "motion": "stretches B–O antisymmetrically"}, {"frequency_cm-1": 1146, "symmetry": "B (⊥ b)", "relative_intensity": 6, "raman_active": true, "kinetic_energy": "B 72%, O 26%", "motion": "stretches B–O antisymmetrically"}, {"frequency_cm-1": 1210, "symmetry": "A (∥ b)", "relative_intensity": 75, "raman_active": true, "kinetic_energy": "B 74%, O 26%", "motion": "stretches B–O antisymmetrically"}, {"frequency_cm-1": 1259, "symmetry": "A (∥ b)", "relative_intensity": 38, "raman_active": true, "kinetic_energy": "B 72%, O 28%", "motion": "stretches B–O antisymmetrically"}, {"frequency_cm-1": 1308, "symmetry": "B (⊥ b)", "relative_intensity": 12, "raman_active": true, "kinetic_energy": "B 74%, O 26%", "motion": "stretches B–O antisymmetrically"}, {"frequency_cm-1": 1328, "symmetry": "B (⊥ b)", "relative_intensity": 100, "raman_active": true, "kinetic_energy": "B 73%, O 27%", "motion": "stretches B–O antisymmetrically"}, {"frequency_cm-1": 1337, "symmetry": "A (∥ b)", "relative_intensity": 21, "raman_active": true, "kinetic_energy": "B 73%, O 27%", "motion": "stretches B–O antisymmetrically"}]}, "ground_state": {"method": "r²SCAN+U", "program": "dft", "energy_above_hull_meV_per_atom": 14, "magnetic_order": "antiferromagnetic", "kind_of_order_is_decided_in_this_method": false}, "notes_on_the_results": {"notes": ["The second strongest line, at 1124 cm⁻¹, is 98% as strong as the strongest, so a small error could make them change places.", "The Born charges, as means over directions and each element's atoms, are 2.62 for Sr, 4.37 for Ti, 2.68 for B and −2.21 for O. A line's dipole needn't follow from the mean Born charges, since their principal values run from 3.00 to 6.65 for Ti, from 0.59 to 4.03 for B and from −4.55 to −1.02 for O.", "The remaining notes are on the crystal's structure and ground state.", "The crystal's relaxation began in space group R32 with 20 atoms in the primitive cell, and didn't keep that symmetry.", "Against the structure on which the magnetic orders were first compared, the lowest one's relaxation strains the crystal by up to 1.5% and shifts atoms by up to 0.10 Å."]}, "run_times": {"this_property": ["r²SCAN+U finite-difference Γ-point phonons with their ground state (40 atoms, 96 k-points, spin-polarised): 2.9 h on 16 vCPUs (Intel Xeon).", "r²SCAN+U single point with Berry-phase polarisation, 67 runs (40 atoms, 144 k-points, spin-polarised): 1.8 to 9.2 min each on 16 vCPUs, summing to 6.0 h.", "HSE06 single point (40 atoms, 24 k-points, spin-polarised): 42 min on 16 vCPUs (Intel Xeon).", "HSE06 DFPT permittivity and Born charges with their ground state (40 atoms, 24 k-points, further k-points of its own for the field's response, spin-polarised): 24 min on 32 vCPUs (Intel Xeon).", "Together these used 166 vCPU-hours."]}}